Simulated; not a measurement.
{"formula": "BeO", "space_group": "P4_2/mnm", "property": "point defect", "of": {"defect": "interstitial Li"}, "method": {"name": "r²SCAN supercell at one k-point, searched from several starting structures in PBEsol, corrected for its size, and set against HSE06's band edges", "program": "VASP 6.6.1, with our DFT code for the band edges and the permittivity, and pydefect 0.10.1 for the correction", "known_error": "This sort of defect wasn't checked systematically, but donors' levels deeper than 0.1 eV were 0.4 eV from measured ones on average, and anion vacancies' 0.6 eV; formation energies were 0.5 eV off for Schottky and Frenkel pairs, nearly all in halides, and a like calculation of neutral oxygen vacancies was 0.8 eV off."}, "notes": ["Charges from +1 to −1 were calculated, in a supercell of 128 atoms whose images lie 10.7 Å apart. There, at one mean-value k-point, away from Γ, VASP relaxed seven defect structures with PBEsol, and then, with r²SCAN, the best at each charge that the defect held. A relaxation stops, often at its first step in the second functional, once it is predicted to gain under 4 meV more in the first or 8 meV in the second, and that gain is counted. One that runs out of steps may have up to 50 meV left. The size correction (after Kumagai and Oba) uses a static permittivity of 5.7 to 7.3 by axis.", "The remaining notes are on the crystal's structure and ground state.", "A real form can lie above another if it is made at high pressure or temperature. DFT can also misrank two forms, as r²SCAN puts rutile above anatase, and hcp Co above bcc.", "The gap in r²SCAN is typically 20 to 30% too narrow, by our tests."], "caution": "Some of these results are doubtful; see the notes after them.", "structure": {"cell": {"a": 4.604, "c": 2.683}, "sites": [["Be", "4f", 0.1733, 0.1733, 0], ["O", "4g", 0.1889, 0.8111, 0]], "relaxed_in": "r²SCAN", "starting_structure": "a calculated one from the Materials Project"}, "values": {"host_band_gap_eV": 9.14, "stable_charges": [1, 0], "transition_levels": [{"charges": "+1/0", "above_valence_band_eV": 7.77, "below_conduction_band_eV": 1.36}], "formation_energy_with_fermi_level_at_valence_band_top_eV": {"+1": -3.13, "0": 4.65}, "formation_energy_with_fermi_level_in_mid_gap_eV": 1.44, "growth_for_these_energies": {"favours_the_defect": "most", "chemical_potentials_from_elements_at_0_K_eV": {"Li": -0.05}, "in_equilibrium_with": ["elemental Be", "solid Li₂BeO₂ from our own calculations"]}, "unpaired_electrons": {"+1": 0, "0": 1}, "capture_of_a_carrier": {"charge_before": 0, "captures": "hole", "zero_phonon_line_eV": 7.77, "relaxation_energy_eV": 2.54, "mean_phonon_energy_meV": 93, "huang_rhys_factor": 27.3, "classical_barrier_to_nonradiative_capture_eV": 2.7, "emission_peak_if_radiative_eV": 5.24, "emission_width_at_300_K_eV": 1.18}}, "ground_state": {"method": "r²SCAN", "program": "our DFT code", "energy_above_hull_meV_per_atom": 15, "magnetic_order": "none"}, "notes_on_the_results": {"notes": ["Aligned by the mean electrostatic potential, HSE06's valence-band top lies 0.88 eV below r²SCAN's, and its conduction-band bottom 0.15 eV above r²SCAN's, whose gap is 8.10 eV with the supercell's settings. Unless it is said below, a deep level stays put while those edges move, so its depth changes by that edge's shift.", "At a charge of +1, it has 4 O at 1.76 to 1.99 Å and 2 Be at 2.09 Å, and one Be atom has moved 0.8 Å away from it. At a charge of 0, with one unpaired electron and 42% of the atoms' spin on one Be, it has 4 O at 1.77 to 1.91 Å and 1 Be at 2.12 Å, and one Be atom has moved 0.9 Å away from it.", "From its element at 0 K, whatever else that would form, it costs 0.05 eV less.", "At a charge of 0 the defect can capture a hole from the valence-band top, which frees 7.77 eV. The atoms then move, by 2.2 amu^½ Å in mass-weighted distance, and give 2.54 eV to phonons, so the emission peaks at 5.24 eV. Of that relaxation, 0.38 eV is the correction for the cell's size, mostly for the ions' polarisation beyond it. The motion and its forces are only those within the cell. By the forces that set off that motion, the phonons' mean energy is 93 meV, and so the Huang–Rhys factor is 27. That makes the band 1.14 eV wide at half its height in the cold, and 1.18 eV at 300 K. The two states' parabolas cross 2.7 eV up, which is the classical barrier to capture without light. Any error in HSE06's gap passes into these energies. Stiff modes rule the phonons' mean energy, so the Huang–Rhys factor is a lower bound. The hole is taken from its band's edge, though by this method it first traps itself in this crystal, by 0.71 eV, which would lower the zero-phonon line by as much. In our tests in GaN, this method's emission peaks were 0.15 to 0.9 eV too low.", "O₂ is taken as no richer than at 1000 K and 1 bar, and all else is at 0 K. With the Fermi level less than 3.13 eV above the valence-band top its energy is below zero, so it would form until it had pushed the Fermi level back.", "Only the nearest neighbours are listed, so longer bonds may be left out. HSE06 often makes so wide a gap too narrow, by a few tenths of an eV or, in the widest, by over 2 eV, so levels may lie further from one edge or both than is given, and one just inside the true gap may be missed. The edges' error also passes into the formation energies of charged states, and of those with a shallow or localised carrier.", "The remaining notes are on the crystal's structure and ground state.", "The crystal lies 15 meV per atom above another structure of this formula, a measured one (COD 9008861) in space group P6_3mc."]}, "run_times": {"this_property": ["Our DFT code, r²SCAN single point (8 atoms, 160 k-points): 4 s on 4 vCPUs (AMD EPYC).", "Our DFT code, HSE06 single point with band energies (8 atoms, 108 k-points, bands at 1 k-point): 7 s on 16 vCPUs (AMD EPYC).", "Our DFT code, r²SCAN single point with band energies (8 atoms, 539 k-points, bands at 4 k-points): 5 s on 4 vCPUs (AMD EPYC).", "Our DFT code, r²SCAN DFPT Γ-point phonons, permittivity and Born charges with their ground state (8 atoms, 160 k-points, further k-points of its own for the field's response): 12 s on 4 vCPUs (AMD EPYC).", "pydefect, finite-size charge corrections, 8 runs: 2 to 3 s each on 4 vCPUs (AMD EPYC), summing to 18 s.", "Its runs, timed or not, include those on the perfect crystal, and any on an element, but not those behind its hull of competing phases."]}}